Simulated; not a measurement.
{"formula": "Y3Ru2Ga", "space_group": "P4/mmm", "property": "plasma frequency and Fermi velocity", "method": {"name": "r²SCAN", "program": "The DFT code and BoltzTraP2 26.3.1", "known_error": "In our tests on 28 metals, its plasma frequencies missed the measured ones by 13% in the median and were mostly too high, most of all in the magnets Fe and FeSn, at 1.7 and 2.6 times the measured."}, "notes": ["BoltzTraP2 interpolated the bands from 385 irreducible k-points. The sums over the Fermi surface are at 300 K, without spin–orbit coupling. The plasma frequency is Drude's, unscreened. All electrons are taken to have one mean free path λ, which isn't calculated. Correlations that make electrons heavier are left out."], "structure": {"cell": {"a": 3.461, "c": 10.36}, "sites": [["Y", "1a", 0, 0, 0], ["Y", "2g", 0, 0, 0.3187], ["Ru", "2h", 0.5, 0.5, 0.1652], ["Ga", "1d", 0.5, 0.5, 0.5]], "relaxed_in": "r²SCAN", "starting_structure": "a calculated one from the Alexandria database"}, "values": {"plasma_frequency_eV": 5.14, "rms_fermi_velocity_1e5_m_per_s": 6.33, "resistivity_times_mean_free_path_1e-16_ohm_m2": 12.5, "lowest_plasma_frequency_eV": 4.28, "highest_plasma_frequency_eV": 5.51, "resistivity_times_mean_free_path_along_best_axis_1e-16_ohm_m2": 10.8, "resistivity_times_mean_free_path_along_worst_axis_1e-16_ohm_m2": 18.2}, "ground_state": {"method": "r²SCAN", "program": "dft", "energy_above_hull_meV_per_atom": 36, "magnetic_order": "none"}, "notes_on_the_results": {"notes": ["The plasma frequency is 5.51 eV in the ab plane and 4.28 along c, with a root mean square of 5.14. On their own k-mesh, these sums have 0.52 states per eV and atom at the Fermi level.", "The resistivity times λ is 10.8 × 10⁻¹⁶ Ω m² in the ab plane and 18.2 along c, with a harmonic mean of 12.5."]}, "run_times": {"this_property": ["r²SCAN single point with band energies, 2 runs (6 atoms, 384 k-points): 10 s (bands at 72 k-points) and 12 s (bands at 168 k-points) on 4 vCPUs (AMD EPYC).", "r²SCAN single point with band energies, 3 runs (6 atoms, 384 k-points): from 8 s (bands at 385 k-points) to 9 s (bands at 320 k-points) on 16 vCPUs (AMD EPYC), summing to 25 s.", "BoltzTraP2, band interpolation and Boltzmann transport, 3 runs (6 atoms, 5 bands): from 8 s (168 irreducible k-points) to 11 s (385 irreducible k-points) on 4 vCPUs (Intel Xeon), summing to 29 s.", "Together these used 10 vCPU-minutes."]}}